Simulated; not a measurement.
{"material": "A free film of polar orthorhombic (Pca2₁) HfO2 with (111) faces, 5 layers of cations thick, at its crystal's own lattice, with 4 × (HF taken up) on each face of the cell", "series": ["A free film of polar orthorhombic (Pca2₁) HfO2 with (111) faces, 5 layers of cations thick, at its crystal's own lattice, with both faces ended alike. What changes is the ending.", "A free film of HfO2 with faces that come from the fluorite cube's {111}, 5 layers of cations thick, at its crystal's own lattice, with 4 × (HF taken up) on each face of the cell. What changes is the phase and its face.", "A free film of polar orthorhombic (Pca2₁) HfO2 with (111) faces, 5 layers of cations thick, at its crystal's own lattice, with n × (HF taken up) on each face of the cell. What changes is the number n.", "A free film of a compound in the phase polar orthorhombic (Pca2₁) with (111) faces, 5 layers of cations thick, at its crystal's own lattice, with 4 × (HF taken up) on each face of the cell. What changes is the compound."], "method": "Plane-wave PAW DFT in VASP 6.6.1, with static nuclei and a 600 eV cutoff, on a neutral periodic film of Hf20O40F8H8 with 14 Å of vacuum and a dipole correction. It was cut from the crystal's r²SCAN+rVV10 structure (indexed on a cell of 5.225, 5.015 and 5.038 Å at 90.0°, 90.0° and 90.0°), with a face of 7.108 × 7.242 Å at 60.8°. Energies are on a 1×2 k-mesh that is shifted off Γ. Levels are on a 2×2 one with Γ, which can miss a band's edge, and so are HSE06's energies, as differences from r²SCAN+rVV10's. One-shot HSE06 is HSE06's energy and levels on r²SCAN+rVV10's orbitals, without self-consistency. There is no vibrational energy, substrate or electrode. The learned potential PET-MAD, with an electrostatic term of ours, relaxed 3665 arrangements of a face on 4 cuts of the crystal, with the inside held, and then 96 whole films. It also relaxed 1 start made from the forms that like films take at another thickness or strain, in a smaller cell or in a like compound. With steps from PET-MAD, r²SCAN+rVV10 relaxed 6 structures, and this is the lowest that keeps the phase. The others ended +0.01, +0.09, +0.21, +0.23 and +0.29 eV from it. No larger cell was searched, and no other phase unless this film or a like one fell into it. Every atom was free, with no symmetry. The other functionals' values are single points on that structure and on its crystal's. By our own marks, a film keeps its phase if at most a twentieth of its middle layers' bonds break, as few are new, and as vectors they lie within 0.35 Å of the crystal's on average. A bond that moves by over 1.2 Å counts as broken.", "known_errors": ["We have no measured energy for this sort of ending.", "The crystals' ionisation energies in HSE06, one-shot or self-consistent, against 9 from photoemission on oxides and GaN: 7% off on average (our mark is 10%), and 3 are too large in size; the changes between them are 71% off (mark 50%), and 24 of 27 go the right way. This missed our marks.", "A search with twice the effort, from another seed, found a lower form, by over 0.02 J/m², in 3 of 34 films with an ending or moved ions that keep their phase. The largest gain was 0.09 J/m², or 8% of their mean surface energy.", "The records give the forms so found, but a film with no such start may have missed as much.", "With hydrogen on the faces, the levels depend on which of several nearly tied arrangements is lowest. In 33 of our first 94 watered films with several forms, those within 0.1 eV of each other differed by over 0.5 eV in the vacuum's step, and by up to 1.9 eV, or 30% of an ionisation energy.", "In PBEsol, Quantum ESPRESSO's energies for each area differ from VASP's by 1.1% on average, in 82 of our bare films.", "On average over the 348 of our bare HfO2 films that had both, one-shot HSE06 differs from self-consistent HSE06 by 0.3% in the energy for each area, +0.05 eV (+0.6%) in the ionisation energy and +0.13 eV (+2.5%) in the gap.", "Another code, our DFT code, with its own PAW files, puts the polar, antipolar and tetragonal crystals' r²SCAN+rVV10 energies over the monoclinic's within 2.1 meV per cation of VASP's, and within 3.5%."], "doubts": ["Some of these results are doubtful; see the notes after them."], "thickness_at_the_crystal's_density_nm": 1.47, "r²SCAN+rVV10_phase": "Of the 53 bonds that its middle has as cut, it has broken 0, and it has made 0 new. As vectors they lie 0.11 Å from the crystal's. The coordination there is 6.7. So it keeps its phase.", "energies": {"about": "The film's energy over that of its crystal and the gases, for the area of its two faces, so it's their mean. The cell takes up 8 HF, as free molecules at 0 K.", "excess_energy_J_per_m2": {"r²SCAN+rVV10": -0.783, "r²SCAN": -0.884, "PBEsol": -0.792, "LDA": -1.043, "one-shot HSE06": -0.744}, "the_compound's_usual_phase": "monoclinic (P2₁/c)", "the_film's_energy_over_that_phase's_crystal_and_the_gases_meV_per_cation": {"r²SCAN+rVV10": -174.8, "r²SCAN": -186.1, "PBEsol": -162.0, "LDA": -243.7, "one-shot HSE06": -136.8}, "its_own_crystal's_part_of_that_meV_per_cation": {"r²SCAN+rVV10": 44.8, "r²SCAN": 61.7, "PBEsol": 60.0, "LDA": 48.6, "one-shot HSE06": 71.9}, "coverage": "8.91 × (HF taken up) per nm²", "energy_of_the_change_from_the_bare_film_eV": {"for": "each (HF taken up)", "r²SCAN+rVV10": -1.785, "r²SCAN": -1.672, "PBEsol": -1.552, "LDA": -1.9, "one-shot HSE06": -1.473, "methods_agree_on_the_sign": "yes"}}, "r²SCAN+rVV10_stress": {"about": "The film's stress beyond its crystal's, as the mean of its two faces. It's positive where a face would shrink, and x is along the cell's first axis.", "excess_stress_N_per_m": {"xx": -1.41, "yy": 0.13, "xy": -0.21}}, "r²SCAN+rVV10_polarisation": {"the_crystal's_bound_charge_by_formal_charges": "0.91 e on each face of the cell (33 μC/cm²), positive on the bottom", "cations'_mean_shift_against_the_anions_along_x_y_and_the_normal_A": {"in_the_crystal": [0.204, -0.114, -0.168], "in_the_film's_middle": [0.196, -0.1, -0.064]}, "about_that_shift": "The film's is the crystal's, plus the mean change in each middle cation's offset from the centre of the 8 anions that are its nearest in the unstrained crystal. ", "that_shift_in_the_middle_along_the_crystal's_as_percent_of_it": 75}, "levels_eV": {"the_top's_vacuum_over_the_bottom's": {"r²SCAN+rVV10": 2.63, "r²SCAN": 2.63, "PBEsol": 2.42, "LDA": 2.43}, "about_the_edges": "Against the vacuum beside each face. The film's own edges are its last filled and first empty levels, wherever in the film they lie. The crystal's edges are those of the bulk, placed by the mean potential at the middle layers' cations, so they leave out surface states and confinement.", "the_film's_own_edges": {"r²SCAN+rVV10": {"top": {"ionisation_energy": 8.36, "electron_affinity": 4.59}, "bottom": {"ionisation_energy": 5.73, "electron_affinity": 1.96}, "gap": 3.77}, "one-shot HSE06": {"top": {"ionisation_energy": 9.17, "electron_affinity": 4.09}, "bottom": {"ionisation_energy": 6.55, "electron_affinity": 1.46}, "gap": 5.09}}, "the_crystal's_edges": {"r²SCAN+rVV10": {"top": {"ionisation_energy": 9.04, "electron_affinity": 4.07}, "bottom": {"ionisation_energy": 6.42, "electron_affinity": 1.44}, "gap": 4.98}, "one-shot HSE06": {"top": {"ionisation_energy": 9.8, "electron_affinity": 3.57}, "bottom": {"ionisation_energy": 7.17, "electron_affinity": 0.94}, "gap": 6.23}}, "change_in_the_crystal's_ionisation_energy_from_the_bare_film_as_the_faces'_mean": {"r²SCAN+rVV10": 0.33, "one-shot HSE06": 0.33, "methods_agree_on_the_sign": "yes"}}, "r²SCAN+rVV10_structure": {"about": "Coordinations are Hoppe's effective ones, with their weighted bond lengths. An anion's charge is Bader's, with its hydrogens'. A face's anions are those down to 1.2 Å under its outer layer of cations.", "space_group_within_0.05_A": "P1", "its_cut_leaves_two_like_faces": false, "the_crystal": {"coordination": 6.8, "bond_A": 2.131, "bader_charge_e": 2.67, "anions": ["4 O on 3 cations at 2.10 Å, -1.32 e", "4 O on 4 cations at 2.17 Å, -1.34 e"]}, "layers_of_cations_from_the_top": {"coordination": [6.6, 6.6, 6.7, 6.7, 6.6], "bond_A": [2.101, 2.123, 2.123, 2.125, 2.113], "bader_charge_e": [2.7, 2.66, 2.66, 2.67, 2.69]}, "spacings_between_them_A": [2.945, 2.96, 2.946, 3.033], "their_changes_from_the_crystal's_percent": [0.2, 0.7, 0.2, 3.2], "each_face's_anions_and_any_foreign_ones_inside": {"top": ["2 F on 1 cation at 1.96 Å, -0.73 e", "2 F on 2 cations at 2.11 Å, -0.75 e", "4 O on 3 cations at 2.09 Å, -1.30 e", "2 O on 4 cations at 2.17 Å, -1.33 e", "1 OH2 on 0 cations, +0.07 e", "1 OH2 on 1 cation at 2.12 Å, +0.05 e"], "bottom": ["2 F on 1 cation at 1.97 Å, -0.74 e", "1 F on 2 cations at 2.27 Å, -0.78 e", "1 F on 3 cations at 2.27 Å, -0.80 e", "3 O on 3 cations at 2.10 Å, -1.30 e", "2 O on 4 cations at 2.19 Å, -1.34 e", "1 OH on 2 cations at 2.16 Å, -0.66 e", "1 OH on 3 cations at 2.27 Å, -0.67 e", "1 OH2 on 1 cation at 2.30 Å, +0.05 e"]}, "cell_A": [[7.108, 0.0, 0.0], [3.538, 6.319, 0.0], [0.0, 0.0, 31.7]], "fractional_positions": {"O": "0.1437 0.6387 0.7788; 0.4688 0.4697 0.7340; 0.3179 0.8560 0.6877; 0.7885 0.3161 0.6796; 0.1313 0.6466 0.6718; 0.6685 0.6866 0.6491; 0.1284 0.1797 0.6392; 0.4903 0.2700 0.6372; 0.9177 0.9526 0.6142; 0.3981 0.6414 0.6029; 0.9827 0.5394 0.5984; 0.4622 0.9905 0.5946; 0.7990 0.3349 0.5760; 0.3260 0.3575 0.5556; 0.7818 0.8668 0.5470; 0.1680 0.9530 0.5443; 0.5816 0.6386 0.5189; 0.0508 0.3333 0.5093; 0.6423 0.2271 0.5053; 0.1244 0.6798 0.5038; 0.4567 0.0221 0.4840; 0.9849 0.0434 0.4630; 0.4402 0.5491 0.4529; 0.8272 0.6418 0.4510; 0.2377 0.3224 0.4258; 0.7129 0.0168 0.4160; 0.3046 0.9098 0.4140; 0.7845 0.3648 0.4106; 0.1149 0.7119 0.3917; 0.6394 0.7276 0.3694; 0.1025 0.2255 0.3606; 0.4837 0.3216 0.3581; 0.9665 0.6032 0.3227; 0.3595 0.7060 0.3214; 0.4516 0.0419 0.3170; 0.7624 0.3897 0.3084; 0.2977 0.3997 0.2770; 0.7712 0.9190 0.2664; 0.0936 0.0406 0.2654; 0.6274 0.3348 0.2305", "H": "0.0812 0.7882 0.7713; 0.0418 0.5988 0.7671; 0.3340 0.5357 0.7547; 0.6025 0.3750 0.7479; 0.1888 0.9846 0.2411; 0.7600 0.9130 0.2361; 0.7284 0.3897 0.2288; 0.4885 0.4497 0.2212", "F": "0.9815 0.0140 0.7404; 0.8732 0.5667 0.7297; 0.2620 0.2474 0.7056; 0.7171 0.9684 0.6948; 0.8950 0.9987 0.3331; 0.9092 0.4967 0.2497; 0.4965 0.7705 0.2447; 0.1668 0.7036 0.2243", "Hf": "0.9955 0.9921 0.6783; 0.9759 0.4743 0.6724; 0.4709 0.5364 0.6691; 0.4536 0.0153 0.6614; 0.6607 0.6695 0.5808; 0.6435 0.1663 0.5804; 0.1364 0.2187 0.5748; 0.1213 0.7103 0.5735; 0.3163 0.3592 0.4880; 0.3057 0.8467 0.4859; 0.7939 0.9032 0.4833; 0.7810 0.3942 0.4790; 0.9801 0.0424 0.3976; 0.9631 0.5362 0.3926; 0.4542 0.5863 0.3885; 0.4440 0.0731 0.3856; 0.6408 0.7160 0.3005; 0.1027 0.2824 0.2981; 0.6003 0.2312 0.2977; 0.1187 0.7318 0.2854"}}, "notes_on_the_results": {"doubts": ["By formal charges, the crystal's polarisation and any moved ions leave over 11 μC/cm² on each face. So its energy and stress include those of the field and the changed polarisation throughout it, and aren't its faces' own.", "Some of its molecules are on no cation, and can turn at little cost, so its levels and the vacuum's step are those of just one of many nearly tied arrangements."]}, "run_times": ["a crystal's r²SCAN+rVV10 relaxation in VASP, with steps from PET-MAD (12 atoms): 430 s on 8 vCPUs (AMD EPYC).", "a search of the faces with the learned potential PET-MAD, 8 runs (60 to 76 atoms): 342 to 1,693 s each on 16 vCPUs (AMD EPYC, Intel Xeon).", "a film's r²SCAN+rVV10 relaxation in VASP, with steps from PET-MAD, 11 runs (60 to 76 atoms): 748 to 8,111 s each on 16 vCPUs (AMD EPYC, Intel Xeon).", "relaxations with the learned potential PET-MAD, 4 runs (60 to 76 atoms): 47 to 81 s each on 8 vCPUs (AMD EPYC, Intel Xeon).", "a film's single points in VASP, in r²SCAN+rVV10, r²SCAN, PBEsol and the LDA, with Bader's charges by critic2, 2 runs (60 to 76 atoms): 958 to 2,214 s each on 16 vCPUs (AMD EPYC, Intel Xeon).", "a film's one-shot HSE06 single point in VASP, after one in r²SCAN+rVV10 (76 atoms): 1,238 s on 32 vCPUs (Intel Xeon).", "a crystal's single points in VASP, in r²SCAN+rVV10, r²SCAN, PBEsol and the LDA, with Bader's charges by critic2, 2 runs (12 atoms): 207 to 257 s each on 8 vCPUs (AMD EPYC).", "a crystal's one-shot HSE06 single point in VASP, after one in r²SCAN+rVV10, 3 runs (12 atoms): 124 to 188 s each on 8 vCPUs (AMD EPYC).", "a crystal's r²SCAN+rVV10 relaxation in VASP, with steps from PET-MAD (12 atoms): 473 s on 16 vCPUs (AMD EPYC).", "a crystal's single points in VASP, in r²SCAN+rVV10, r²SCAN, PBEsol and the LDA, with Bader's charges by critic2 (12 atoms): 176 s on 16 vCPUs (AMD EPYC).", "a film's one-shot HSE06 single point in VASP, after one in r²SCAN+rVV10 (60 atoms): 1,053 s on 16 vCPUs (AMD EPYC).", "a molecule's r²SCAN+rVV10 relaxation in VASP, and its single points in the other functionals (2 atoms): 496 s on 16 vCPUs (AMD EPYC)."]}